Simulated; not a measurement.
{"formula": "TlCuZrF7", "space_group": "Cmcm", "property": "magnetic ground state among collinear orders", "method": {"name": "r²SCAN", "program": "dft", "known_error": "On insulators without a U in our tests, it told rightly whether a magnet has a net moment or is an antiferromagnet in 124 of 135, missed measured ordered moments by 0.4 μB on average, and gave an order to 9 of 22 that really have none. Its competing phases and elements may have used any of our builds. Put on one zero, their energies agreed within 0.13 meV per atom in nine of ten, but about one magnetic run in fifty ended in another state."}, "notes": ["The moments are spins alone, and a site's is that within a sphere whose radius is about 0.4 of its atom's shortest bond.", "A label such as F2 counts that element's sites, in the structure's order.", "The values with spin–orbit coupling rest on a further run, with no atom moved and the spins started along c. All the others leave it out."], "caution": "Some of these results are doubtful; see the notes after them.", "values": {"magnetic_order": "antiferromagnetic", "kind_of_order_is_decided_in_this_method": true, "net_moment_μB_per_formula_unit": 0.0, "site_moments_μB": {"Cu": [0.8, -0.8], "F2": [0.03, -0.03], "F3": [0.05, -0.05]}, "with_spin_orbit": {"sizes_of_spin_moments_μB": {"Cu": 0.8}}, "without_it_on_the_same_k_points": {"sizes_of_spin_moments_μB": {"Cu": 0.8}}, "list_of_orders": [{"order": "the ground state's order (spins opposed in half of the Cu–Cu pairs at 5.35 Å, half at 5.77 Å, all at 6.41 Å and half at 6.63 Å)", "energy_meV_per_magnetic_atom": -2.4}, {"order": "spins opposed in half of the Cu–Cu pairs at 5.35 Å, none at 5.77 Å, all at 6.41 Å and half at 6.63 Å", "energy_meV_per_magnetic_atom": -1.6}, {"order": "spins opposed in half of the Cu–Cu pairs at 5.35 Å, all at 5.77 Å, all at 6.41 Å and half at 6.63 Å", "energy_meV_per_magnetic_atom": -1.6}, {"order": "spins opposed in half of the Cu–Cu pairs at 5.35 Å, half at 5.77 Å, none at 6.41 Å and none at 6.63 Å", "energy_meV_per_magnetic_atom": -0.8}, {"order": "parallel spins", "energy_meV_per_magnetic_atom": 0}, {"order": "spins opposed in all of the Cu–Cu pairs at 5.35 Å, all at 5.77 Å, none at 6.41 Å and none at 6.63 Å", "energy_meV_per_magnetic_atom": 0.0}]}, "structure": {"cell": {"a": 6.41, "b": 11.618, "c": 7.927}, "sites": [["Tl", "4a", 0, 0, 0], ["Cu", "4c", 0, 0.3195, 0.25], ["Zr", "4c", 0, 0.6812, 0.25], ["F", "4c", 0, 0.5069, 0.25], ["F", "8f", 0, 0.3066, 0.0066], ["F", "8g", 0.1967, 0.8342, 0.25], ["F", "8g", 0.1962, 0.1341, 0.25]], "relaxed_in": "r²SCAN", "starting_structure": "a calculated one from the Open Quantum Materials Database"}, "ground_state": {"method": "r²SCAN", "program": "dft", "energy_above_hull_meV_per_atom": 34}, "notes_on_the_results": {"notes": ["By their coarse meshes of k-points, the list's energies can be several meV off.", "Spins are opposed in half of the Cu–Cu pairs at 5.35 Å and in half at 5.77 Å.", "This is the lowest state found from 15 collinear starts. The list's distances and energies, per Cu, are from rougher runs with fewer k-points, on the structure relaxed from parallel spins. With the full k-points, and relaxed only where that promised a gain, this state lies 2.4 meV per Cu below parallel spins. Relaxing this order promised next to no gain, so its structure is the one to which the parallel start relaxed. The list leaves out further states, from −0.5 up.", "Without a U, the gap in r²SCAN of a compound with moments on an open d shell can be several times too narrow."]}}